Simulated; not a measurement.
{"formula": "Ni3Ge", "space_group": "I4/mmm", "property": "surface energy and work function", "of": {"face": "(1 1 2)", "termination": "Ni3Ge, with Ni3Ge at 2.04 Å beneath it as cut"}, "method": {"name": "r²SCAN on a slab", "program": "dft", "known_error": "In our r²SCAN tests, work functions were 0.2 eV too low on average and up to 0.7 (37 faces of 16 crystals), and five elements' mean surface energies within 21% of measurement; compounds' are untested."}, "notes": ["The slab has no spin, so any moment that Ni would take up at the face is left out.", "The surface stress is rough: in our test on one face of a metal, it went from 0.8 to 1.9 N/m with the mesh and the thickness.", "The cut breaks 27.7 Ni–Ge (2.48 to 2.55 Å) and 27.7 Ni–Ni (2.48 to 2.55 Å) bonds per nm², for the two new faces together.", "The slab is bare and stoichiometric. A learned potential (PET-OMat) chose its cut and starting positions, from which r²SCAN relaxed it. A reconstruction may have been missed, and no other thickness was tried."], "structure": {"cell": {"a": 3.609, "c": 6.781}, "sites": [["Ni", "2a", 0, 0, 0], ["Ni", "4d", 0, 0.5, 0.25], ["Ge", "2b", 0, 0, 0.5]], "relaxed_in": "r²SCAN", "starting_structure": "a calculated one from the Open Quantum Materials Database", "slab": {"atoms": 28, "thickness_A": 14.3, "surface_cell": {"a": 4.24, "b": 5.1, "gamma": 90.0}}}, "values": {"surface_energy_J_per_m2": 1.67, "work_function_eV": 4.92, "tensile_surface_stress_averaged_over_directions_N_per_m": 3.6, "outer_atoms_move_out_from_slab_middle_A": {"Ni": -0.04, "Ge": 0.04}}, "ground_state": {"method": "r²SCAN", "program": "dft", "energy_above_hull_meV_per_atom": 44, "magnetic_order": "none"}, "notes_on_the_results": {"notes": ["The remaining notes are on the crystal's structure and ground state.", "The crystal lies 44 meV per atom above another structure of this formula, one from the Materials Project in space group Pm-3m."]}, "run_times": {"this_property": ["The learned potential PET-OMat, first guess at the structure, which DFT may not use (4 atoms): 7 s on 4 vCPUs (AMD EPYC).", "The learned potential PET-OMat, screening and relaxations of candidate slabs, 3 runs (at most 112 atoms): from 42 s (1 face) to 2.3 min (13 faces) on 16 vCPUs (AMD EPYC), summing to 3.7 min.", "r²SCAN relaxation in a fixed cell, 5 runs (cell with vacuum): from 42 s (20 atoms, 100 k-points, 4 steps) to 2.9 min (40 atoms, 54 k-points, 5 steps) on 16 vCPUs (Intel Xeon), summing to 6.8 min.", "r²SCAN single point, 6 runs: from 35 s (20 atoms, 225 k-points, cell with vacuum) to 3.2 min (40 atoms, 117 k-points, cell with vacuum) on 16 vCPUs (Intel Xeon), summing to 8.8 min.", "r²SCAN single point, 3 runs (4 atoms): from 32 s (4,500 k-points) to 55 s (4,576 k-points) on 4 vCPUs (Intel Xeon), summing to 2.0 min.", "Together these used 5.3 vCPU-hours.", "These runs were for 5 cuts of its faces together."]}}